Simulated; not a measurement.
{"formula": "Tb2Ni2Sn", "space_group": "P4/mbm", "property": "surface energy and work function", "of": {"face": "(1 0 0)", "termination": "Tb, with Ni at 0.42 Å beneath it as cut"}, "method": {"name": "r²SCAN on a slab", "program": "our DFT code", "known_error": "In our r²SCAN tests, work functions were 0.2 eV too low on average and up to 0.7 (37 faces of 16 crystals), and five elements' mean surface energies within 21% of measurement; compounds' are untested."}, "notes": ["The slab has no spin, so any moment that Ni would take up at the face is left out.", "The surface stress is rough: in our test on one face of a metal, it went from 0.8 to 1.9 N/m with the mesh and the thickness.", "The cut breaks 14.9 Tb–Ni (2.81 Å), 14.9 Tb–Sn (3.27 Å) and 7.4 Ni–Sn (2.92 Å) bonds per nm², for the two new faces together.", "The slab is bare and stoichiometric. A learned potential (PET-OMat) chose its cut and starting positions, from which r²SCAN relaxed it. A reconstruction may have been missed, and no other thickness was tried.", "The values leave out spin–orbit coupling.", "The remaining notes are on the crystal's structure and ground state.", "A real form can lie above another if it is made at high pressure or temperature. DFT can also misrank two forms, as r²SCAN puts rutile above anatase, and hcp Co above bcc.", "Tb is calculated as trivalent, with its 4f electrons held in the core, so their moment and levels are left out. Its PAW file is pslibrary's, regenerated with an added f projector that was set by agreement with VASP.", "The ground state's values with spin–orbit coupling are our DFT code's without it, plus the changes that VASP finds in r²SCAN, since our DFT code can't add it with our PAW files that hold 4f electrons in the core."], "caution": "The crystal's structure or ground state is in some doubt; see the notes after the results.", "structure": {"cell": {"a": 7.328, "c": 3.673}, "sites": [["Tb", "4g", 0.1758, 0.6758, 0], ["Ni", "4h", 0.381, 0.881, 0.5], ["Sn", "2b", 0, 0, 0.5]], "relaxed_in": "r²SCAN", "starting_structure": "a calculated one from the Materials Project", "slab": {"atoms": 20, "thickness_A": 14.7, "surface_cell": {"a": 3.67, "b": 7.33, "gamma": 90.0}}}, "values": {"surface_energy_J_per_m2": 1.39, "work_function_eV": 2.96, "tensile_surface_stress_averaged_over_directions_N_per_m": 1.1, "outer_atoms_move_out_from_slab_middle_A": {"Tb": -0.14}}, "ground_state": {"method": "r²SCAN", "program": "our DFT code", "energy_above_hull_meV_per_atom": 21, "magnetic_order_without_4f_moments": "none"}, "notes_on_the_results": {"notes": ["The remaining notes are on the crystal's structure and ground state.", "Another structure of this formula, one from the Materials Project in space group Immm, lies 8 meV per atom below the crystal."]}, "run_times": {"this_property": ["The learned potential PET-OMat, first guess at the structure, which DFT may not use (10 atoms): 10 s on 4 vCPUs (Intel Xeon).", "The learned potential PET-OMat, screening and relaxations of candidate slabs, 3 runs (at most 112 atoms): from 31 s (1 face) to 2.0 min (10 faces) on 16 vCPUs (Intel Xeon), summing to 3.2 min.", "Our DFT code, r²SCAN relaxation in a fixed cell, 5 runs (cell with vacuum): from 34 s (20 atoms, 50 k-points, 5 steps) to 3.2 min (60 atoms, 20 k-points, 5 steps) on 16 vCPUs, summing to 7.5 min.", "Our DFT code, r²SCAN single point, 9 runs: from 22 s (10 atoms, 1,080 k-points) to 3.4 min (60 atoms, 45 k-points, cell with vacuum) on 16 vCPUs, summing to 9.9 min.", "Together these used 5.5 vCPU-hours.", "These runs were for 5 cuts of its faces together."]}}